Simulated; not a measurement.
{"formula": "Sr2VN3", "space_group": "C2/c", "property": "spin–orbit splittings at the band edges", "method": {"name": "r²SCAN with spin–orbit coupling", "program": "dft", "known_error": "In our tests on 11 semiconductors with no atom heavier than tellurium, r²SCAN's split-off energies were typically 5% under the measured ones (in Carrier and Wei, arXiv:cond-mat/0403409), while its gaps are usually too narrow, and its spin splittings have had only one test against measurement (Sakano et al., arXiv:1205.3005)."}, "notes": ["The bands, and so the gap, were made self-consistent with spin–orbit coupling, with no atom moved.", "The crystal has an inversion, which with time reversal keeps every level twofold, so no band's spins are split.", "Coordinates of k are in the reciprocal axes of the conventional cell.", "The remaining notes are on the crystal's structure and ground state.", "The gap in r²SCAN is typically 20 to 30% too narrow, by our tests."], "values": {"r²SCAN_gap_without_the_coupling_eV": 1.89, "r²SCAN_gap_with_the_coupling_eV": 1.89, "valence_top_at": "near k = (0.05, 0, 0.02)", "conduction_bottom_at": "Γ", "valence_spin_splitting_meV": 0, "valence_spin_splitting_coefficient_α_eV_Å": 0, "conduction_spin_splitting_meV": 0, "conduction_spin_splitting_coefficient_α_eV_Å": 0}, "structure": {"cell": {"a": 5.704, "b": 10.982, "c": 12.293, "beta": 90.82}, "sites": [["Sr", "8f", 0.2452, 0.1109, 0.4228], ["Sr", "8f", 0.246, 0.1974, 0.8537], ["V", "8f", 0.2443, 0.498, 0.3359], ["N", "4e", 0, 0.0227, 0.25], ["N", "4e", 0, 0.5533, 0.25], ["N", "8f", 0.2212, 0.3401, 0.3667], ["N", "8f", 0.2385, 0.0893, 0.0466]], "relaxed_in": "r²SCAN", "starting_structure": "a calculated one from the Materials Project"}, "ground_state": {"method": "r²SCAN", "program": "dft", "energy_above_hull_meV_per_atom": 0, "magnetic_order": "none"}, "notes_on_the_results": {"notes": ["Without the coupling, neither edge is a threefold level that lies clear of the other bands, so no split-off energy is given."]}, "run_times": {"this_property": ["r²SCAN+SOC single point with band energies (24 atoms, 30 k-points, with a search for the band edges over many further k-points): 9.1 min on 16 vCPUs (AMD EPYC)."]}}